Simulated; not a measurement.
{"formula": "NiPtGa6", "space_group": "C2/m", "property": "electric field gradients and quadrupole couplings", "method": {"name": "r²SCAN", "program": "our DFT code", "known_error": "These runs use's own PAW data, which differ from the ground state's."}, "notes": ["The gradients are for atoms at rest. Vzz is the tensor's principal value of largest size. A coupling is the size of eQVzz/h, for the isotope's tabulated quadrupole moment Q (Stone, IAEA, INDC(NDS)-0833, 2021). A site's number counts its element's sites in the structure's order.", "Spin–orbit coupling is left out, which can move the gradients at and beside Pt. In our tests it moved some heavy elements' by next to nothing, and Bi's in Bi₂Se₃ by over half.", "We haven't compared a gradient at Pt with measurement, so the known error doesn't cover it."], "caution": "Some of these results are doubtful; see the notes after them.", "structure": {"cell": {"a": 12.104, "b": 3.988, "c": 7.007, "beta": 126.41}, "sites": [["Ni", "2a", 0, 0, 0], ["Pt", "2d", 0, 0.5, 0.5], ["Ga", "4i", 0.098, 0, 0.7842], ["Ga", "4i", 0.2436, 0, 0.2675], ["Ga", "4i", 0.4084, 0, 0.7522]], "relaxed_in": "r²SCAN", "starting_structure": "a calculated one from the Alexandria database"}, "values": {"sites": {"Ni": {"Vzz_1e21_V_per_m2": 2.31, "asymmetry": 0.71, "isotope": "61Ni", "quadrupole_coupling_size_MHz": 9.03, "highest_NQR_line_MHz": 4.88}, "Pt": {"Vzz_1e21_V_per_m2": 10.6, "asymmetry": 0.64, "Vzz_axis": "along b"}, "Ga1": {"Vzz_1e21_V_per_m2": 6.85, "asymmetry": 0.5, "isotope": "69Ga", "quadrupole_coupling_size_MHz": 28.3, "highest_NQR_line_MHz": 14.7}, "Ga2": {"Vzz_1e21_V_per_m2": -11.5, "asymmetry": 0.03, "isotope": "69Ga", "quadrupole_coupling_size_MHz": 47.7, "highest_NQR_line_MHz": 23.9}, "Ga3": {"Vzz_1e21_V_per_m2": 4.44, "asymmetry": 0.73, "isotope": "69Ga", "quadrupole_coupling_size_MHz": 18.4, "highest_NQR_line_MHz": 9.97}}}, "ground_state": {"method": "r²SCAN", "program": "our DFT code", "energy_above_hull_meV_per_atom": 82, "magnetic_order": "none"}, "notes_on_the_results": {"notes": ["By Löwdin's projections in our DFT code, Pt's d orbitals hold 8.97 electrons, and dxy + dx²−y² − (dxz + dyz)/2 − dz² is −0.05, with z along the axis of Vzz. These counts move charge from anions to cations, so they compare only between sites with like neighbours, and to about 0.03 electron. A positive imbalance makes Vzz more positive, but uneven p orbitals, which aren't counted, often outweigh it.", "The gradient at Pt is what is left of large parts that cancel.", "The gradient at Ni is less sure than the known error says. In our repeats of gradients over 0.3 × 10²¹ V/m² that passed our other checks, our DFT code's and VASP's sizes differed by over a quarter at 17 of 48 sites of Ni, against 4% of the sites of most other elements.", "At Ni, Ga1, Ga2 and Ga3, a coarser mesh of k-points may change the gradient by up to a quarter, or by 0.04 × 10²¹ V/m² where it is small."]}, "run_times": {"this_property": ["Our DFT code, r²SCAN single point with electric field gradients (8 atoms, 3,388 k-points): 21 s on 16 vCPUs (Intel Xeon).", "Our DFT code, r²SCAN single point with electric field gradients on a coarser k-mesh as a check (8 atoms, 1,536 k-points): 1.8 min on 4 vCPUs (Intel Xeon).", "Our DFT code, r²SCAN single point (8 atoms, 675 k-points): 9 s on 16 vCPUs (AMD EPYC).", "Together these used 15 vCPU-minutes."]}}